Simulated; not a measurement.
{"formula": "GaTe", "space_group": "C2/m", "property": "the electronic and static permittivities, Born charges and optical vibrations at Γ", "method": {"name": "the dielectric response, starting from the crystal as relaxed in revPBE", "program": "our DFT code", "run_in": "revPBE", "as_run": ["Our DFT code calculated the response to a field and the vibrations at Γ by perturbation theory in revPBE, for the relaxed crystal. The k-mesh may be coarse for the vibrations. It wasn't refined further, since a small error in their forces would change the static permittivity by under 4%."], "by_quantity": ["birefringence: revPBE, of the electrons alone, at long wavelengths; in size", "refractive index: revPBE, of the electrons alone, at long wavelengths"], "in_general": "Perturbation theory gives the electronic permittivity and, except in most magnets, the Born charges. Where it can't take the ground state's functional, another stands in. Harmonic vibrations give the ions' part. Against measurements, r²SCAN's electronic permittivity was typically 5% off (HSE06's 2%), at worst 31% high or 66% low, and the top frequency 3%. Across 120 crystals, r²SCAN's static permittivity was typically 4% off below 20, and 21% above. Our DFT code gives the electrons' response and force constants. A repeat uses VASP. Our own scripts take slopes where runs give only forces or Berry phases, impose symmetry and sum rules, find the modes, and apply Gonze and Lee's formulas.", "caveats": ["In our tests r²SCAN's ε∞ was 7% above measurement in GaAs, but 29% in Cu₂O, whose band edge has d states."]}, "notes": ["Our DFT code calculated the response to a field and the vibrations at Γ by perturbation theory in revPBE, for the relaxed crystal. The k-mesh may be coarse for the vibrations. It wasn't refined further, since a small error in their forces would change the static permittivity by under 4%."], "caution": "Some of these results are doubtful; see the notes after them.", "values": {"electronic_permittivity": 5.74, "static_permittivity": 7.6, "refractive_index": 2.396, "birefringence": 1.079, "lowest_optical_vibration_at_Γ_in_cm⁻¹": 37, "highest_vibration_at_Γ_without_the_longitudinal_shift_in_cm⁻¹": 264, "highest_vibration_at_Γ_with_the_longitudinal_shift_in_cm⁻¹": 264}, "structure": {"cell": {"a": 23.495, "b": 4.178, "c": 13.05, "beta": 121.79}, "sites": [["Ga", "4i", 0.0591, 0, 0.0878], ["Ga", "4i", 0.2772, 0, 0.6818], ["Ga", "4i", 0.3504, 0, 0.5979], ["Te", "4i", 0.0628, 0, 0.3017], ["Te", "4i", 0.3068, 0, 0.3603], ["Te", "4i", 0.3685, 0, 0.9216]], "relaxed_in": "revPBE", "starting_structure": "a measured one from the Crystallography Open Database"}, "notes_on_the_results": {"notes": ["Electronic permittivity ε∞, with the ions held: 7.41 along b, and from 2.70 to 7.11 in the plane of a and c, with a mean of 5.74. Well below the gap and above the vibrations, the mean gives a refractive index of 2.396, and the birefringence is 1.079. Light that passes straight through the layers has indices of 2.667 and 2.722, which differ by 0.055. In revPBE, whose gaps are usually too narrow, the least direct gap is only 1.48 eV, so the index and the figures that follow from it may be too large. In our tests r²SCAN's ε∞ was 7% above measurement in GaAs, but 29% in Cu₂O, whose band edge has d states.", "Born charges in e, as means over directions: Ga1 +1.66 (principal values +0.33, +2.23 and +2.42), Ga2 +1.63 (principal values +0.27, +2.18 and +2.43), Ga3 +1.58 (principal values +0.29, +2.19 and +2.25), Te1 −1.57 (principal values −2.29, −2.15 and −0.28), Te2 −1.59 (principal values −2.38, −2.05 and −0.34), Te3 −1.70 (principal values −2.59, −2.24 and −0.26).", "Static permittivity, with the ions free and the cell held: 9.93 along b, and from 2.74 to 10.1 in the plane of a and c, with a mean of 7.59. For a field straight across the layers it is 2.74. Of the 1.85 that the ions add to the mean, 0.81 comes from the vibration at 159 cm⁻¹ (kinetic energy 65% Ga and 35% Te), 0.54 from that at 129 cm⁻¹ (52% Ga and 48% Te) and 0.22 from that at 184 cm⁻¹ (72% Ga and 28% Te). The polar vibrations' mean frequency, weighted by what each adds and taken over inverse squares, is 147 cm⁻¹. That leaves out those under 101 cm⁻¹, which together add only 0.05.", "Optical vibrations at Γ, without the longitudinal shift, run from 37 to 264 cm⁻¹, and number 33. The lowest one's kinetic energy is 66% Te and 34% Ga, and the highest one's 93% Ga. With the field that a long polar wave brings, the polar vibrations reach 256 cm⁻¹ at most, so the highest frequency is still the 264 of one that isn't polar."], "on_the_method": {"caveats": ["In revPBE, whose gaps are usually too narrow, the least direct gap is only 1.48 eV, so the index and the figures that follow from it may be too large.", "Its layers, chains or molecules are all but unbound in this functional, so its volume probably depends on where the relaxation stopped."]}}, "run_times": {"this_calculation": ["Our DFT code, revPBE DFPT Γ-point phonons, permittivity and Born charges with their ground state (12 atoms, 48 k-points, 600-point k-mesh for the field's response in a reduced basis): 44 min on 16 vCPUs (Intel Xeon)."]}}